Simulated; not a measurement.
{"material": "amorphous SiO₂/largely crystalline HfO₂ with an oxide layer of 75% C and 25% Lu", "family": "dipole layers between amorphous silica and largely crystalline hafnia", "design": {"dopant": "Lu", "codopant": "C", "share": 75}, "added_cations_1e14_per_cm2": {"C": 5.44, "Lu": 1.81}, "method": "Learned potentials made this structure. NEP89 quenched the two films, and PET-MAD relaxed them, and then, with every mass set to 25 u, melted the middle of the stack at 5000 K, held it at 3200 K for 4.5 ps, cooled it to 1400 K in 9 ps and then to 100 K, and relaxed it. r²SCAN at 500 eV (PAW, Γ point, dipole correction) then relaxed it for up to 12 steps, towards 0.12 eV/Å. Atoms tagged 0 stayed where the potentials put them, and those tagged 2 moved as one body. The undoped stacks' and crystalline oxides' values were calculated beforehand in the DFT code, with the same PAW files. A threshold shift is the vacuum step of a blank, which is the same stack with a layer of HfO₂, less this stack's. In trials with C alone, no chain of bonds joined the silica to the hafnia in 12 of 16 cells. The shift of such a cell is that of two separate faces with the oxide between them, and not of a bonded gate stack. About half of the carbon was free CO₂.", "check_against_measurements": "This method missed its check: for six elements, differences between mean shifts were 0.32 V off, where 0.25 was allowed and predicting no change gives 0.44. That supports a large change's direction, and not its size. The other quantities are unchecked. No measured shift was compared for C. No measured shift was compared for Lu.", "limits": "There is no silicon channel, gate metal or fixed charge, and the layer was put at the interface by hand. The potentials have no explicit long-range electrostatics. PET-MAD's energies favour large dipoles more than r²SCAN's do, so it probably exaggerates differences between layers. The slab's free faces can set its gap. The melt's height is fixed by an assumed volume for each oxide, which the added thickness mostly repeats.", "note": "This is one small glass. Its step scatters from glass to glass by 0.6 to 1.2 V, depending on the layer, so only the mean of many is a prediction. A state's shares are as the DFT code divides it among the atoms, and another division would give other shares.", "zero_of_the_shifts": "The blank only adds HfO₂ to HfO₂, which should shift nothing, yet its vacuum step lies 0.26 ± 0.05 V from that of the stack with no layer, for an unknown cause. So the zero of these shifts is unsure by about that much, and those from the blank were mostly more negative than the measured ones.", "threshold_shift_of_all_cells_V": {"mean": -0.466, "standard_error": 0.112, "cells": 119, "mean_from_the_stack_with_no_layer": -0.196}, "r2SCAN": {"vacuum_step_hafnia_less_silica_eV": -0.696, "slab_gap_eV": 4.576, "highest_filled_state_shares": {"Si": 0.0, "O": 0.95, "Hf": 0.05, "C": 0.0, "Lu": 0.0}, "lowest_empty_state_shares": {"Si": 0.0, "O": 0.41, "Hf": 0.58, "C": 0.01, "Lu": 0.0}, "threshold_shift_V": -0.677, "largest_force_left_eV_per_angstrom": 0.401, "dopants": {"C": {"effective_coordination_number": 2.33, "oxygen_bond_angstrom": 1.204, "share_of_its_oxygens_on_Si": 0.0, "share_of_its_oxygens_on_Hf": 0.29}, "Lu": {"effective_coordination_number": 5.33, "oxygen_bond_angstrom": 2.218, "share_of_its_oxygens_on_Si": 0.3, "share_of_its_oxygens_on_Hf": 0.4}}, "Si_O_Si_bridges": 47, "oxygens_on_one_Si": 2, "O_O_bonds": 0}, "structure_from_the_learned_potentials": {"cell_angstrom": [10.5, 10.5, 30.0], "elements": "Si Si Si O Si O Si O O O O Si Si Si Si O O Si O Si Si O O Si O Si O O Si O O Si O Si O Si Si O Si Si Si O O O O O O O O Si O O O O Si O O O O O O O O O O O O O O O O O O Hf Hf O O O O O O O O O Hf O O O O O O O O Hf O O O Hf O Hf O O Hf O Hf Hf Hf O O O Hf O O Hf Hf O O Hf O O Hf Hf O O O Hf Hf O O Hf Hf O Hf O O O O Hf Hf O O Hf O O O O C O O O O C O O C O O O Lu Lu C C C O O O O", "tags": "10111100011101110101110110100110100001000111000001010100100100000101011121111211211122212221211122121122112222222211222211212111121121211212122111111111111111111111111", "positions_angstrom": [[2.818, 6.306, 11.484], [4.583, 10.281, 6.21], [5.547, 5.779, 11.155], [8.215, 10.403, 12.36], [9.007, 9.354, 13.415], [8.251, 4.102, 10.184], [7.96, 3.932, 8.596], [3.571, 0.845, 5.453], [2.392, 4.998, 7.715], [0.714, 3.914, 13.74], [5.774, 6.639, 9.795], [8.329, 6.625, 11.994], [2.43, 1.911, 5.97], [2.785, 1.053, 11.422], [5.28, 2.559, 10.602], [2.742, 0.847, 9.825], [4.439, 0.126, 7.813], [1.337, 3.667, 12.292], [9.932, 1.533, 7.469], [9.196, 3.872, 11.463], [8.109, 1.177, 11.353], [4.34, 6.435, 12.008], [4.771, 2.489, 8.991], [1.138, 8.926, 11.765], [5.395, 4.151, 10.954], [3.667, 1.329, 8.615], [3.022, 6.433, 9.877], [2.744, 3.464, 5.541], [8.448, 7.494, 6.767], [8.541, 7.795, 13.054], [2.321, 10.056, 11.888], [3.612, 7.319, 6.498], [2.418, 4.808, 11.93], [7.721, 10.218, 6.029], [0.664, 5.128, 5.849], [2.115, 6.365, 8.546], [6.062, 6.389, 8.236], [8.772, 2.465, 12.14], [2.249, 4.91, 6.09], [8.604, 1.15, 8.322], [9.87, 1.815, 5.865], [1.823, 2.124, 12.14], [0.363, 8.739, 10.305], [8.917, 6.98, 10.532], [9.361, 3.34, 5.528], [0.924, 1.578, 5.4], [7.606, 2.42, 8.138], [9.434, 7.773, 8.045], [8.337, 8.736, 5.727], [10.075, 7.524, 9.511], [4.711, 6.505, 7.376], [4.263, 1.743, 11.605], [7.852, 10.403, 7.642], [6.642, 1.714, 10.882], [9.651, 4.77, 6.271], [9.295, 4.494, 7.844], [0.629, 6.354, 9.185], [6.132, 10.405, 5.684], [3.072, 6.178, 5.441], [9.061, 5.192, 12.53], [4.128, 8.732, 5.911], [7.008, 7.414, 7.461], [8.808, 6.131, 5.937], [6.715, 4.896, 8.226], [2.352, 7.602, 7.507], [0.069, 9.359, 12.897], [8.712, 0.802, 5.286], [0.229, 5.711, 16.985], [2.51, 1.845, 7.597], [8.877, 0.895, 9.916], [6.826, 6.121, 12.051], [0.239, 3.842, 11.081], [8.627, 1.679, 24.641], [3.176, 6.896, 20.538], [8.379, 10.395, 20.502], [4.731, 6.955, 19.135], [9.752, 3.403, 19.031], [8.596, 3.43, 22.686], [1.991, 8.631, 20.803], [9.777, 1.565, 20.911], [0.942, 8.665, 24.714], [1.545, 10.443, 19.098], [6.952, 3.304, 19.001], [4.479, 3.392, 19.016], [4.751, 5.167, 23.171], [8.63, 8.671, 24.65], [8.594, 10.418, 22.694], [1.798, 6.881, 19.007], [5.871, 3.421, 22.874], [3.381, 1.672, 24.653], [8.6, 6.929, 22.685], [4.51, 1.699, 21.043], [0.626, 6.924, 22.885], [3.134, 3.469, 20.562], [9.789, 6.872, 19.247], [9.744, 5.09, 21.026], [3.382, 8.662, 24.641], [7.34, 6.92, 24.267], [9.487, 9.965, 18.752], [10.007, 5.175, 23.172], [7.926, 4.791, 15.742], [0.57, 1.49, 16.988], [7.335, 3.425, 24.267], [3.348, 6.901, 22.693], [8.323, 7.065, 20.539], [3.045, 10.395, 20.586], [10.007, 8.67, 23.184], [3.341, 10.424, 22.696], [3.342, 3.412, 22.687], [3.38, 5.158, 24.647], [10.007, 1.673, 23.179], [0.94, 1.673, 24.709], [0.937, 5.173, 24.705], [7.338, 10.422, 24.275], [5.767, 8.772, 19.493], [7.26, 1.655, 20.858], [0.619, 3.423, 22.888], [2.092, 10.419, 24.284], [6.191, 8.668, 24.698], [0.62, 10.42, 22.901], [8.367, 3.456, 20.496], [5.72, 5.04, 19.118], [6.186, 5.172, 24.696], [4.449, 10.413, 19.12], [8.627, 5.179, 24.638], [0.528, 5.194, 19.364], [5.776, 1.677, 19.473], [6.443, 5.517, 17.234], [7.236, 5.334, 20.431], [2.09, 6.915, 24.278], [0.548, 8.577, 19.335], [4.456, 8.673, 21.072], [4.75, 1.672, 23.177], [1.974, 5.172, 20.825], [6.188, 1.678, 24.7], [6.93, 10.496, 18.949], [7.144, 8.78, 21.003], [4.758, 8.666, 23.174], [0.63, 1.764, 19.404], [5.866, 10.422, 22.89], [2.366, 9.341, 15.774], [2.091, 3.419, 24.276], [5.872, 6.917, 22.876], [4.516, 5.123, 20.958], [8.778, 9.611, 14.976], [1.83, 7.464, 12.062], [7.396, 5.754, 16.402], [7.37, 7.774, 18.738], [9.673, 2.777, 15.681], [2.004, 1.714, 20.857], [5.324, 4.077, 14.414], [10.381, 2.138, 16.318], [0.229, 6.958, 15.174], [5.475, 1.397, 16.815], [6.122, 3.24, 14.437], [7.836, 6.94, 16.183], [6.903, 2.38, 14.442], [1.73, 3.431, 18.999], [8.48, 8.809, 17.038], [9.837, 5.087, 14.722], [5.814, 0.321, 16.559], [0.217, 6.896, 16.453], [3.183, 9.735, 15.055], [6.156, 9.741, 16.314], [9.765, 8.739, 21.011], [4.021, 10.15, 14.366], [0.088, 8.007, 17.117]]}, "structure_after_r2SCAN": {"cell_angstrom": [10.5, 10.5, 30.0], "elements": "Si Si Si O Si O Si O O O O Si Si Si Si O O Si O Si Si O O Si O Si O O Si O O Si O Si O Si Si O Si Si Si O O O O O O O O Si O O O O Si O O O O O O O O O O O O O O O O O O Hf Hf O O O O O O O O O Hf O O O O O O O O Hf O O O Hf O Hf O O Hf O Hf Hf Hf O O O Hf O O Hf Hf O O Hf O O Hf Hf O O O Hf Hf O O Hf Hf O Hf O O O O Hf Hf O O Hf O O O O C O O O O C O O C O O O Lu Lu C C C O O O O", "tags": "10111100011101110101110110100110100001000111000001010100100100000101011121111211211122212221211122121122112222222211222211212111121121211212122111111111111111111111111", "positions_angstrom": [[2.832, 6.243, 11.467], [4.583, 10.281, 6.21], [5.567, 5.75, 11.152], [8.203, 10.397, 12.254], [9.037, 9.354, 13.238], [8.254, 4.104, 10.172], [7.96, 3.932, 8.596], [3.571, 0.845, 5.453], [2.392, 4.998, 7.715], [0.692, 3.742, 13.625], [5.778, 6.631, 9.8], [8.358, 6.593, 11.932], [2.43, 1.911, 5.97], [2.839, 0.973, 11.388], [5.299, 2.541, 10.58], [2.764, 0.772, 9.798], [4.439, 0.126, 7.813], [1.358, 3.566, 12.197], [9.932, 1.533, 7.469], [9.24, 3.849, 11.41], [8.12, 1.197, 11.304], [4.349, 6.379, 12.006], [4.771, 2.489, 8.991], [1.197, 8.876, 11.7], [5.41, 4.125, 10.952], [3.667, 1.329, 8.615], [3.038, 6.41, 9.862], [2.744, 3.464, 5.541], [8.448, 7.494, 6.767], [8.538, 7.82, 12.921], [2.417, 9.965, 11.855], [3.612, 7.319, 6.498], [2.421, 4.736, 11.868], [7.721, 10.218, 6.029], [0.664, 5.128, 5.849], [2.115, 6.365, 8.546], [6.062, 6.389, 8.236], [8.781, 2.465, 12.106], [2.249, 4.91, 6.09], [8.604, 1.15, 8.322], [9.87, 1.815, 5.865], [1.849, 2.029, 12.068], [0.424, 8.708, 10.241], [8.913, 6.966, 10.466], [9.361, 3.34, 5.528], [0.924, 1.578, 5.4], [7.606, 2.42, 8.138], [9.434, 7.773, 8.045], [8.337, 8.736, 5.727], [10.093, 7.506, 9.487], [4.711, 6.505, 7.376], [4.295, 1.699, 11.565], [7.852, 10.403, 7.642], [6.666, 1.704, 10.8], [9.651, 4.77, 6.271], [9.295, 4.494, 7.844], [0.63, 6.32, 9.17], [6.132, 10.405, 5.684], [3.072, 6.178, 5.441], [9.153, 5.194, 12.423], [4.128, 8.732, 5.911], [7.008, 7.414, 7.461], [8.808, 6.131, 5.937], [6.715, 4.896, 8.226], [2.352, 7.602, 7.507], [0.099, 9.382, 12.763], [8.712, 0.802, 5.286], [0.568, 5.634, 16.448], [2.51, 1.845, 7.597], [8.921, 0.908, 9.895], [6.862, 6.062, 12.036], [0.268, 3.741, 10.977], [8.878, 1.602, 23.966], [3.412, 6.823, 19.894], [8.618, 10.304, 19.861], [4.93, 6.874, 18.499], [9.977, 3.347, 18.33], [8.848, 3.353, 22.012], [2.251, 8.576, 20.164], [10.021, 1.495, 20.217], [1.194, 8.588, 24.04], [1.791, 10.375, 18.426], [7.192, 3.255, 18.315], [4.717, 3.314, 18.353], [5.003, 5.091, 22.496], [8.882, 8.595, 23.976], [8.846, 10.342, 22.02], [2.037, 6.818, 18.386], [6.123, 3.344, 22.2], [3.633, 1.595, 23.978], [8.851, 6.853, 22.01], [4.759, 1.609, 20.35], [0.878, 6.847, 22.21], [3.37, 3.384, 19.888], [9.992, 6.834, 18.53], [9.979, 5.043, 20.334], [3.634, 8.586, 23.966], [7.592, 6.844, 23.592], [9.719, 9.821, 18.137], [10.258, 5.099, 22.497], [7.752, 4.431, 15.145], [0.56, 1.303, 16.339], [7.587, 3.348, 23.592], [3.599, 6.824, 22.018], [8.572, 6.959, 19.894], [3.296, 10.343, 19.912], [10.258, 8.594, 22.509], [3.593, 10.348, 22.021], [3.594, 3.335, 22.012], [3.632, 5.082, 23.972], [10.259, 1.596, 22.504], [1.192, 1.597, 24.034], [1.189, 5.096, 24.03], [7.59, 10.346, 23.6], [5.983, 8.681, 18.839], [7.503, 1.582, 20.155], [0.871, 3.346, 22.214], [2.343, 10.342, 23.609], [6.443, 8.592, 24.024], [0.872, 10.344, 22.226], [8.608, 3.381, 19.809], [5.934, 4.966, 18.513], [6.438, 5.095, 24.021], [4.68, 10.331, 18.43], [8.879, 5.103, 23.963], [0.78, 5.131, 18.691], [6.03, 1.596, 18.768], [6.454, 5.53, 16.573], [7.471, 5.234, 19.801], [2.342, 6.838, 23.603], [0.827, 8.511, 18.711], [4.705, 8.616, 20.405], [5.002, 1.596, 22.502], [2.219, 5.088, 20.16], [6.44, 1.601, 24.025], [7.184, 10.368, 18.305], [7.395, 8.68, 20.331], [5.01, 8.59, 22.499], [0.87, 1.701, 18.714], [6.118, 10.345, 22.215], [2.314, 9.617, 15.217], [2.342, 3.342, 23.601], [6.124, 6.84, 22.201], [4.757, 5.04, 20.302], [8.831, 9.628, 14.79], [1.84, 7.404, 12.02], [7.471, 5.483, 15.808], [7.525, 7.567, 18.12], [9.328, 2.292, 15.141], [2.237, 1.646, 20.174], [4.735, 3.95, 14.185], [10.184, 1.785, 15.73], [0.426, 6.805, 14.596], [5.894, 1.236, 16.263], [5.532, 3.135, 13.972], [8.292, 6.49, 15.662], [6.312, 2.308, 13.736], [1.964, 3.364, 18.322], [8.762, 8.529, 16.624], [9.829, 4.906, 14.618], [6.017, 0.098, 16.044], [0.54, 6.814, 15.856], [3.156, 10.204, 14.683], [6.134, 9.46, 15.834], [10.02, 8.64, 20.366], [4.012, 10.805, 14.165], [0.468, 7.938, 16.49]]}, "run_times": ["melt and quench of 2 cells with the learned potential PET-MAD, 64 runs (167 atoms): 2,391 to 5,762 s each on 4 vCPUs (AMD EPYC, Intel Xeon).", "r²SCAN relaxation, 122 runs (167 atoms): 195 to 1,183 s each on 16 vCPUs (AMD EPYC, Intel Xeon).", "HSE06 single point, 4 runs (167 atoms): 502 to 599 s each on 16 vCPUs (AMD EPYC).", "r²SCAN relaxation (167 atoms): 534 s on 16 vCPUs (AMD EPYC)."]}